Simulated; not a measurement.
{"formula": "Rb4PbP2Se8", "space_group": "Ibam", "property": "Bader charges", "method": {"name": "r²SCAN+rVV10, with Bader's analysis of the density", "program": "our DFT code", "known_error": "In our tests on over 100 crystals, our DFT code's and VASP's mean charges of an element differed by 0.01 e in the median, and by about 0.3 e at most, in perchlorates, where our DFT code's match a calculation with all the electrons."}, "notes": ["A Bader charge is not an oxidation state: in a salt it's usually smaller, and in an alloy it also counts how the atoms share the space.", "Our own script averages the atoms' charges, and gives any maximum of the density on a bond between two like atoms of a non-metal or metalloid to those atoms.", "The values leave out spin–orbit coupling.", "The remaining notes are on the crystal's structure and ground state.", "The gap in r²SCAN+rVV10 is typically 20 to 30% too narrow, by our tests.", "With spin–orbit coupling a gap in r²SCAN+rVV10 is usually too narrow, so it needn't be nearer the real one than the gap without."], "caution": "The crystal's structure or ground state is in some doubt; see the notes after the results.", "values": {"mean_charges_e": {"Rb": 0.81, "Pb": 1.05, "P": 0.53, "Se": -0.67}, "mean_basin_volumes_Å3": {"Rb": 28.7, "Pb": 25.9, "P": 14.6, "Se": 36.3}}, "structure": {"cell": {"a": 9.321, "b": 18.923, "c": 10.439}, "sites": [["Rb", "8g", 0, 0.2364, 0.25], ["Rb", "8j", 0.1151, 0.4138, 0], ["Pb", "4a", 0, 0, 0.25], ["P", "8j", 0.2017, 0.1273, 0], ["Se", "8j", 0.0316, 0.8957, 0], ["Se", "8j", 0.245, 0.7403, 0], ["Se", "16k", 0.2078, 0.4236, 0.3275]], "relaxed_in": "r²SCAN+rVV10", "starting_structure": "a calculated one from the Materials Project"}, "ground_state": {"method": "r²SCAN+rVV10", "program": "our DFT code", "energy_above_hull_meV_per_atom": 0, "magnetic_order": "none"}, "notes_on_the_results": {"notes": ["The remaining notes are on the crystal's structure and ground state.", "The ground state's band edges weren't searched for again with spin–orbit coupling, so its gap with that may be too wide."]}, "run_times": {"this_property": ["Our DFT code, r²SCAN+rVV10 single point with Bader charges (30 atoms, 48 k-points): 43 s on 16 vCPUs (AMD EPYC)."]}}